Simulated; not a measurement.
{"formula": "Y2CoGa3", "space_group": "Cm", "property": "electric field gradients and quadrupole couplings", "method": {"name": "r²SCAN", "program": "dft", "known_error": "In our tests on 74 crystals, none a known magnet or with a U, 83 quadrupole couplings lay typically 10% from the measured ones, but small ones can be far off, and in four salts with nearly degenerate d orbitals Fe's Mössbauer splittings were mostly 1.6 to 3 times too large."}, "notes": ["The gradients are for atoms at rest. Vzz is the tensor's principal value of largest size. A coupling is the size of eQVzz/h, for the isotope's tabulated quadrupole moment Q (Stone, IAEA, INDC(NDS)-0833, 2021). A site's number counts its element's sites in the structure's order.", "The gradients are those of the magnetic state, whose order, uneven filling of the orbitals or slight distortion can give a site a gradient or an asymmetry that the structure's symmetry forbids. Where it makes a site's atoms differ, the largest is given. An NQR line leaves out the hyperfine field of that order, which would split it.", "The remaining notes are on the crystal's structure and ground state.", "r²SCAN puts the magnetic metals Cr, Fe and Co too low in energy beside many of their compounds, so one that has been made can seem unstable, most of all where that element is among its competing phases.", "A non-collinear magnetic order, of which none was calculated, may be lower.", "r²SCAN can give a metal moments that are too large, or that the real one lacks, and can choose the wrong order."], "caution": "Some of these results are doubtful; see the notes after them.", "structure": {"cell": {"a": 10.322, "b": 4.353, "c": 7.205, "beta": 133.75}, "sites": [["Y", "2a", 0, 0, 0], ["Y", "2a", 0.0644, 0, 0.5605], ["Co", "2a", 0.3573, 0, 0.5277], ["Ga", "2a", 0.3637, 0, 0.1677], ["Ga", "2a", 0.674, 0, 0.9421], ["Ga", "2a", 0.7052, 0, 0.4142]], "relaxed_in": "r²SCAN", "starting_structure": "a calculated one from the Alexandria database"}, "values": {"sites": {"Y1": {"Vzz_1e21_V_per_m2": -4.58, "asymmetry": 0.28}, "Y2": {"Vzz_1e21_V_per_m2": 5.71, "asymmetry": 0.08}, "Co": {"Vzz_1e21_V_per_m2": 3.67, "asymmetry": 0.18, "isotope": "59Co", "quadrupole_coupling_size_MHz": 37.3, "highest_NQR_line_MHz": 7.97}, "Ga1": {"Vzz_1e21_V_per_m2": -2.34, "asymmetry": 0.45, "Vzz_axis": "at 74° to its shortest bond (to Ga)", "isotope": "69Ga", "quadrupole_coupling_size_MHz": 9.67, "highest_NQR_line_MHz": 4.99}, "Ga2": {"Vzz_1e21_V_per_m2": 5.72, "asymmetry": 0.81, "Vzz_axis": "at 66° to its shortest bond (to Co)", "isotope": "69Ga", "quadrupole_coupling_size_MHz": 23.7, "highest_NQR_line_MHz": 13.1}, "Ga3": {"Vzz_1e21_V_per_m2": -9.46, "asymmetry": 0.99, "isotope": "69Ga", "quadrupole_coupling_size_MHz": 39.1, "highest_NQR_line_MHz": 22.5}}}, "ground_state": {"method": "r²SCAN", "program": "dft", "energy_above_hull_meV_per_atom": 58, "magnetic_order": "antiferromagnetic"}, "notes_on_the_results": {"notes": ["By Löwdin's projections, Ga1's p orbital along the axis of Vzz holds 0.90 electrons, and the two across it 0.77 each on average; Ga2's p orbital along the axis of Vzz holds 0.75 electrons, and the two across it 0.84 each on average; Ga3's p orbital along the axis of Vzz holds 0.98 electrons, and the two across it 0.77 each on average. These counts move charge from anions to cations, so they compare only between sites with like neighbours, and to about 0.03 electron. In our tests such counts followed large changes of a gradient, but not always those of about 10%.", "At Y1, Y2 and Co, a coarser mesh of k-points may change the gradient by up to a quarter, or by 0.04 × 10²¹ V/m² where it is small.", "Where the asymmetry is near 1, Vzz's sign and axis say little.", "The remaining notes are on the crystal's structure and ground state.", "Another structure of this formula, one built by analogy with a form of Er₂CoGa₃, in space group P6_3/mmc, lies 37 meV per atom below the crystal."]}, "run_times": {"this_property": ["r²SCAN single point with electric field gradients, 2 runs (12 atoms, spin-polarised): 6.5 min (980 k-points) and 6.8 min (462 k-points) on 16 vCPUs.", "r²SCAN single point (12 atoms, 384 k-points, spin-polarised): 3.2 min on 16 vCPUs (AMD EPYC).", "Together these used 4.4 vCPU-hours."]}}